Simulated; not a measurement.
{"formula": "V4Cr5Al", "space_group": "P4/mmm", "property": "plasma frequency and Fermi velocity", "method": {"name": "r²SCAN", "program": "The DFT code and BoltzTraP2 26.3.1", "known_error": "In our tests on 28 metals, its plasma frequencies missed the measured ones by 13% in the median and were mostly too high, most of all in the magnets Fe and FeSn, at 1.7 and 2.6 times the measured."}, "notes": ["BoltzTraP2 interpolated the bands from 156 irreducible k-points. The sums over the Fermi surface are at 300 K, without spin–orbit coupling. The plasma frequency is Drude's, unscreened. All electrons are taken to have one mean free path λ, which isn't calculated. Correlations that make electrons heavier are left out.", "These are the figures of the magnetic order that is given, and can change much with that order.", "The remaining notes are on the crystal's structure and ground state.", "r²SCAN puts the magnetic metals Cr, Fe and Co too low in energy beside many of their compounds, so one that has been made can seem unstable, most of all where that element is among its competing phases.", "r²SCAN can give a metal moments that are too large, or that the real one lacks, and can choose the wrong order."], "values": {"plasma_frequency_eV": 4.4, "rms_fermi_velocity_1e5_m_per_s": 3.51, "resistivity_times_mean_free_path_1e-16_ohm_m2": 9.83, "lowest_plasma_frequency_eV": 1.98, "highest_plasma_frequency_eV": 5.2, "resistivity_times_mean_free_path_along_best_axis_1e-16_ohm_m2": 7.02, "resistivity_times_mean_free_path_along_worst_axis_1e-16_ohm_m2": 49.6, "spin_polarisation_of_current_percent": -28}, "structure": {"cell": {"a": 2.974, "c": 14.853}, "sites": [["V", "2g", 0, 0, 0.0981], ["V", "2g", 0, 0, 0.2968], ["Cr", "1c", 0.5, 0.5, 0], ["Cr", "2h", 0.5, 0.5, 0.1978], ["Cr", "2h", 0.5, 0.5, 0.3928], ["Al", "1b", 0, 0, 0.5]], "relaxed_in": "r²SCAN", "starting_structure": "a calculated one from the Alexandria database"}, "ground_state": {"method": "r²SCAN", "program": "dft", "energy_above_hull_meV_per_atom": 89, "magnetic_order": "ferrimagnetic"}, "notes_on_the_results": {"notes": ["The plasma frequency is 5.20 eV in the ab plane and 1.98 along c, with a root mean square of 4.40.", "The resistivity times λ is 7.02 × 10⁻¹⁶ Ω m² in the ab plane and 49.6 along c, with a harmonic mean of 9.83.", "The mean plasma frequency is 2.64 eV for the majority spin and 3.52 eV for the minority spin, which add in squares. In these sums the two spins have 0.13 and 0.66 states per eV and atom, with root-mean-square velocities of 5.19 and 3.07 × 10⁵ m/s. With one relaxation time, the current's spin polarisation is 28%, in favour of the minority spin."]}, "run_times": {"this_property": ["r²SCAN single point with band energies, 3 runs (10 atoms, 676 k-points, spin-polarised): from 24 s (bands at 77 k-points) to 35 s (bands at 156 k-points) on 16 vCPUs (Intel Xeon), summing to 91 s.", "BoltzTraP2, band interpolation and Boltzmann transport, 2 runs (10 atoms, 20 bands): 6 s (77 irreducible k-points) and 8 s (156 irreducible k-points) on 4 vCPUs (Intel Xeon).", "Together these used 25 vCPU-minutes."]}}